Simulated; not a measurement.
{"formula": "K4Ho3BiTe8", "space_group": "R-3m", "property": "pair of antisites", "of": {"defect": "Bi and Ho on each other's sites", "charge": 0}, "method": {"name": "r²SCAN+rVV10 supercell, relaxed in a fixed cell", "program": "our DFT code", "known_error": "It wasn't checked against measurement; in our tests larger cells changed it by up to 0.52 eV, and may change it by more where the two atoms aren't neighbours or leave their sites."}, "notes": ["Two nearby atoms of unlike elements, from among Bi, Ho, K and Te, were exchanged in a supercell of 64 atoms that repeats every 13.1 Å, and all atoms were relaxed in the fixed cell.", "Only the neutral defect was calculated, though in a crystal with a gap a charged one may cost less.", "An element's sites are numbered in the order in which the structure lists them.", "The values leave out spin–orbit coupling.", "The remaining notes are on the crystal's structure and ground state.", "Ho is calculated as trivalent, with its 4f electrons held in the core, so their moment and levels are left out. Its PAW file is pslibrary's, regenerated with an added f projector that was set by agreement with VASP.", "Without spin–orbit coupling, the gap in r²SCAN+rVV10 of a compound of Pb, Bi or Po can be far wider than the real one, as it is in PbTe and Bi₂Te₃.", "With spin–orbit coupling a gap in r²SCAN+rVV10 is usually too narrow, so it needn't be nearer the real one than the gap without.", "The ground state's values with spin–orbit coupling are our DFT code's without it, plus the changes that VASP finds in r²SCAN, since our DFT code can't add it with our PAW files that hold 4f electrons in the core."], "caution": "The crystal's structure or ground state is in some doubt; see the notes after the results.", "structure": {"cell": {"a": 8.937, "c": 24.293}, "sites": [["K", "3a", 0, 0, 0], ["K", "9e", 0.5, 0, 0], ["Ho", "9d", 0.5, 0, 0.5], ["Bi", "3b", 0, 0, 0.5], ["Te", "6c", 0, 0, 0.2366], ["Te", "18h", 0.164, 0.836, 0.0962]], "relaxed_in": "r²SCAN+rVV10", "starting_structure": "a calculated one from the Alexandria database"}, "values": {"energy_to_exchange_two_nearby_atoms_eV": -0.02}, "ground_state": {"method": "r²SCAN+rVV10", "program": "our DFT code", "energy_above_hull_meV_per_atom": 3, "magnetic_order_without_4f_moments": "none"}, "notes_on_the_results": {"notes": ["The cheapest pair that stays exchanged is Bi–Ho (4.47 Å), whose exchange takes −0.02 eV. Since that is below zero, the crystal is lower with some atoms exchanged than in this order.", "The mean distance to the atoms that were nearest to each site goes from 3.13 to 3.08 Å with Ho on Bi's site (6 Te) and from 3.08 to 3.13 Å with Bi on Ho's site (6 Te).", "The crystal's gap in r²SCAN+rVV10 is 1.97 eV, and the swap leaves no level deep in it, and no free electrons or holes.", "A learned potential (PET-OMat) gave DFT its first guesses, and found no other low minimum by pushing the atoms around this pair, leaving aside any in which it goes back. Also relaxed: K1–Te2 (7.24 Å), 5.63 eV higher; another K1–Te2 (7.24 Å) from its first guess, 5.63 eV higher; another K1–Te2 (7.24 Å) from a pushed guess, 5.81 eV higher; K2–Te2 (5.64 Å) from its first guess, 5.85 eV higher; K2–Te2 (5.64 Å) from a pushed guess, 5.95 eV higher; K2–Te2 (5.70 Å) from a pushed guess, 6.01 eV higher; K2–Te2 (5.70 Å) from its first guess, 6.21 eV higher; K2–Te2 (5.76 Å), 6.41 eV higher; Ho–Te2 (5.40 Å), 8.69 eV higher. Ho–Te1 (3.09 Å), Ho–Te2 (3.08 Å), K2–Te1 (3.49 Å), K2–Te2 (3.50 Å), K1–Te2 (3.45 Å), K2–Te1 (7.22 Å) and another K2–Te1 (7.22 Å) don't count, since on relaxing one of the two atoms goes back to its own site, or to another site of its element, or a like atom takes the site that it left. Further pairs were relaxed only with that potential, which puts Bi–K1 (6.56 Å), Bi–K2 (4.80 Å), Ho–K2 (4.80 Å) and 8 more higher, though it can misrank them.", "The remaining notes are on the crystal's structure and ground state.", "The ground state's band edges weren't searched for again with spin–orbit coupling, so its gap with that may be too wide."]}, "run_times": {"this_property": ["The learned potential PET-OMat, relaxations of a supercell with an antisite pair, 2 runs (64 atoms): 59 s (14 defect positions) and 1.8 min (11 defect positions) on 16 vCPUs (AMD EPYC).", "Our DFT code, r²SCAN+rVV10 relaxation in a fixed cell, 19 runs (64 atoms, 4 k-points): from 17 s (2 steps) to 5.0 min (27 steps) on 16 vCPUs, summing to 34 min.", "Our DFT code, r²SCAN+rVV10 single point, 37 runs (64 atoms): from 24 s (2×2×2 k-mesh) to 2.4 min (4 k-points, spin-polarised) on 16 vCPUs, summing to 31 min.", "Our DFT code, r²SCAN+rVV10 single point, 2 runs (16 atoms): 21 s (16 k-points) and 29 s (32 k-points) on 4 vCPUs (Intel Xeon).", "Together these used 18 vCPU-hours.", "Its runs, timed or not, include those on the perfect crystal."]}}